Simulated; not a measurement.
{"series": "Loss of Cl from MMe2Cl as a radical, in the gas", "what_changes": "the central atom, M", "about": "These values are gathered from the members' own records, and the series may have further members that aren't given here. A pair of members is compared in the methods that have both. The methods disagree on it if two put it in opposite orders, each by more than any stated margin, and it's otherwise too close to tell if one is within that margin. Signs are counted likewise. A percentage is null where the mean size is within the margin. Agreement between methods doesn't show that they're right.", "quantities": [{"quantity": "the reaction's enthalpy at 298 K, in kJ/mol", "methods_and_checks": ["Single points, in Gaussian bases, on PBE0-D3(BJ) structures, with shared vibrational and spin–orbit terms. CCSD(T) is in a triple-zeta basis, with MP2's correction to quadruple zeta. A member may never have been made. The check that follows covers only the members that are marked as within it. On 36 measured main-group bond enthalpies (nearly all to H, halogens or alkyls, and none of them to Ga or In), ωB97M-V is off by a mean of 10 kJ/mol (3.1%), and passes the marks that were set beforehand."], "members": [{"member": "BMe2Cl", "ωB97M-V": 528.3, "PBE0-D3(BJ)": 513.8, "r²SCAN-D4": 508.2, "ωB97M(2)": 524.0, "CCSD(T)": 516.7}, {"member": "AlMe2Cl", "ωB97M-V": 522.2, "PBE0-D3(BJ)": 500.5, "r²SCAN-D4": 505.4, "ωB97M(2)": 514.1, "CCSD(T)": 509.1}, {"member": "GaMe2Cl", "ωB97M-V": 458.7, "PBE0-D3(BJ)": 453.8, "r²SCAN-D4": 455.8, "ωB97M(2)": 459.7, "CCSD(T)": 456.9}, {"member": "InMe2Cl", "ωB97M-V": 425.4, "PBE0-D3(BJ)": 417.7, "r²SCAN-D4": 418.9, "ωB97M(2)": 422.6, "CCSD(T)": 417.0}, {"member": "PMe2Cl", "note": "It's within the check.", "ωB97M-V": 361.8, "PBE0-D3(BJ)": 351.6, "r²SCAN-D4": 348.1, "ωB97M(2)": 356.9, "CCSD(T)": 347.2}, {"member": "AsMe2Cl", "note": "It's within the check.", "ωB97M-V": 338.0, "PBE0-D3(BJ)": 337.5, "r²SCAN-D4": 336.0, "ωB97M(2)": 339.2, "CCSD(T)": 329.0}, {"member": "SbMe2Cl", "note": "It's within the check.", "ωB97M-V": 348.1, "PBE0-D3(BJ)": 347.1, "r²SCAN-D4": 347.3, "ωB97M(2)": 347.8, "CCSD(T)": 339.2}, {"member": "BiMe2Cl", "ωB97M-V": 327.9, "PBE0-D3(BJ)": 329.4, "r²SCAN-D4": 330.5, "ωB97M(2)": 327.0, "CCSD(T)": 320.0}], "agreement": {"margin": 4.0, "all methods": {"on_each_member's_sign": {"agree": 8, "disagree": 0}, "on_each_pair's_order": {"agree": 26, "disagree": 0, "too_close_to_tell": 2}}, "PBE0-D3(BJ) against ωB97M-V": {"on_each_member's_sign": {"agree": 8, "disagree": 0}, "on_each_pair's_order": {"agree": 28, "disagree": 0}, "mean_difference": -7.38, "mean_absolute_difference_as_percent_of_the_mean_size": 1.9, "mean_absolute_difference_in_changes_between_members_as_percent_of_their_mean_size": 9.7}, "r²SCAN-D4 against ωB97M-V": {"on_each_member's_sign": {"agree": 8, "disagree": 0}, "on_each_pair's_order": {"agree": 26, "disagree": 0, "too_close_to_tell": 2}, "mean_difference": -7.52, "mean_absolute_difference_as_percent_of_the_mean_size": 2.0, "mean_absolute_difference_in_changes_between_members_as_percent_of_their_mean_size": 10.2}, "ωB97M(2) against ωB97M-V": {"on_each_member's_sign": {"agree": 8, "disagree": 0}, "on_each_pair's_order": {"agree": 28, "disagree": 0}, "mean_difference": -2.39, "mean_absolute_difference_as_percent_of_the_mean_size": 0.7, "mean_absolute_difference_in_changes_between_members_as_percent_of_their_mean_size": 4.0}, "CCSD(T) against ωB97M-V": {"on_each_member's_sign": {"agree": 8, "disagree": 0}, "on_each_pair's_order": {"agree": 28, "disagree": 0}, "mean_difference": -9.41, "mean_absolute_difference_as_percent_of_the_mean_size": 2.3, "mean_absolute_difference_in_changes_between_members_as_percent_of_their_mean_size": 4.6}}}, {"quantity": "the length of the bond that breaks, in Å", "methods_and_checks": ["Relaxed in PBE0-D3(BJ), in the DFT code. On 33 measured gas-phase bond lengths, PBE0-D3(BJ) is off by a mean of 0.009 Å (0.5%), and passes the marks that were set beforehand."], "members": [{"member": "BMe2Cl", "PBE0-D3(BJ)": 1.772}, {"member": "AlMe2Cl", "PBE0-D3(BJ)": 2.114}, {"member": "GaMe2Cl", "PBE0-D3(BJ)": 2.169}, {"member": "InMe2Cl", "PBE0-D3(BJ)": 2.374}, {"member": "PMe2Cl", "PBE0-D3(BJ)": 2.078}, {"member": "AsMe2Cl", "PBE0-D3(BJ)": 2.203}, {"member": "SbMe2Cl", "PBE0-D3(BJ)": 2.37}, {"member": "BiMe2Cl", "PBE0-D3(BJ)": 2.463}]}]}